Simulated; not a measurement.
{"formula": "Ba2SrPt2", "space_group": "C2/m", "property": "relaxed structure and formation energy", "method": {"name": "r²SCAN", "program": "our DFT code", "known_error": "On alloys and other crystals with few anions or none in our tests, it missed measured formation enthalpies by 0.05 eV per atom and volumes by 1.5% on average. Its competing phases and elements may have used any of our builds. Put on one zero, their energies agreed within 0.13 meV per atom in nine of ten, but about one magnetic run in fifty ended in another state."}, "notes": ["A learned potential took the relaxation's first steps, and DFT finished it. No distortion of lower symmetry was looked for, except any that an order of spins or orbitals brings, so the crystal may be unstable against one.", "The values with spin–orbit coupling rest on a further run, with no atom moved. All the others leave it out. In our tests on six compounds, our DFT code and VASP differed by 0.01 eV per atom on average in the coupling's effect on the formation energy.", "The hull is built from a list of measured and predicted phases of these elements, in the same method. Most of those were relaxed by a learned potential and then loosely by DFT, which in a few left the potential's cell as it was.", "In our tests the cohesive energies of 22 transition metals missed by 0.4 eV per atom on average, and a compound carries its elements' errors in proportion.", "The states at the Fermi level are averaged over about 0.1 eV.", "The formation energy is relative to bcc Ba, fcc Sr (ferromagnetic in r²SCAN, unlike the real metal; the moments lower that metal by about 8 meV per Sr atom) and fcc Pt.", "Our list of phases has no other structure of this formula, so none was compared."], "values": {"formation_energy_eV_per_atom": -0.738, "energy_above_hull_meV_per_atom": 59, "cohesive_energy_eV_per_atom": 4.18, "band_gap_eV": 0.0, "states_at_fermi_level_per_eV_per_atom": 0.41, "unenhanced_sommerfeld_coefficient_mJ_per_K2_per_mol_of_atoms": 0.96, "density_g_per_cm3": 7.22, "volume_Å3_per_atom": 34.59, "magnetic_order": "none", "formation_energy_with_spin_orbit_eV_per_atom": -0.685, "band_gap_with_spin_orbit_eV": 0.0, "states_at_fermi_level_with_spin_orbit_per_eV_per_atom": 0.42, "dimensions_of_bonding": 3, "is_polar": false, "nearest_neighbours_Å": {"Pt–Pt": 2.92, "Ba–Pt": 3.11, "Sr–Pt": 3.18}, "neighbours": {"Ba": "5 Pt (2 at 3.11, 2 at 3.36 and 1 at 3.39 Å), 1 Sr at 3.94 Å and 3 Ba (1 at 3.94 and 2 at 4.05 Å)", "Sr": "4 Pt at 3.18 Å and 2 Ba at 3.94 Å", "Pt": "1 Pt at 2.92 Å, 5 Ba (2 at 3.11, 2 at 3.36 and 1 at 3.39 Å) and 2 Sr at 3.18 Å"}, "lowest_mixture_of_other_formulas": [{"formula": "Ba2Pt", "space_group": "R-3m", "share_of_atoms": 0.4, "formation_energy_eV_per_atom": -0.723, "structure_is_from": "Alexandria"}, {"formula": "Sr3Pt2", "space_group": "R-3", "share_of_atoms": 0.333, "formation_energy_eV_per_atom": -0.808, "structure_is_from": "the Materials Project"}, {"formula": "BaPt", "space_group": "P6_3/mmc", "share_of_atoms": 0.267, "formation_energy_eV_per_atom": -0.893, "structure_is_from": "the Materials Project"}], "energy_above_that_mixture_meV_per_atom": 59}, "structure": {"cell": {"a": 12.016, "b": 4.228, "c": 7.458, "beta": 114.11}, "sites": [["Ba", "4i", 0.1774, 0, 0.6581], ["Sr", "2a", 0, 0, 0], ["Pt", "4i", 0.4605, 0, 0.661]], "relaxed_in": "r²SCAN", "before_relaxation": {"source": "a calculated one from the Alexandria database", "space_group": "C2/m", "cell": {"a": 12.156, "b": 4.304, "c": 7.44, "beta": 115.42}, "sites": [["Ba", "4i", 0.1807, 0, 0.6639], ["Sr", "2a", 0, 0, 0], ["Pt", "4i", 0.4648, 0, 0.664]]}}, "notes_on_the_results": {"notes": ["Weak moments appear on a coarse mesh of k-points, but the finest leaves only a net 0.13 μB in its cell of 5 atoms, which counts as a trace."]}, "run_times": {"relaxation_and_ground_state": ["The learned potential PET-MAD, first guess at the structure, which DFT may not use (5 atoms): 12 s on 4 vCPUs (AMD EPYC).", "Our DFT code, r²SCAN single point, 4 runs (5 atoms): from 8 s (60 k-points, spin-polarised) to 16 s (200 k-points, spin-polarised, light settings) on 4 vCPUs (AMD EPYC), summing to 47 s.", "Our DFT code, r²SCAN single point (5 atoms, 525 k-points, spin-polarised): 14 s on 16 vCPUs (AMD EPYC).", "Our DFT code, r²SCAN relaxation (5 atoms, 240 k-points, spin-polarised, 6 steps): 23 s on 16 vCPUs (AMD EPYC).", "Our DFT code, r²SCAN single point with band energies (5 atoms, 288 k-points, bands at 386 k-points): 10 s on 16 vCPUs (AMD EPYC).", "Our DFT code, r²SCAN single point with density of states (5 atoms, 108 k-points, 864-point k-mesh for the density of states): 16 s on 4 vCPUs (AMD EPYC).", "Our DFT code, r²SCAN+SOC single point with density of states (5 atoms, 108 k-points, 864-point k-mesh for the density of states): 17 s on 16 vCPUs (AMD EPYC).", "Together these used 22 vCPU-minutes."]}}